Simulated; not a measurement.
{"formula": "TlMnVCl6", "space_group": "C2", "property": "magnetocrystalline anisotropy and orbital moments", "method": {"name": "r²SCAN with spin–orbit coupling, in the projected form, by second variation, without the spins' canting", "program": "dft", "known_error": "Our tests hardly cover such a crystal, and so don't give its error. r²SCAN has no unique form for spins that can tilt. On 60 random magnets with small cells, in the DFT code but with older PAW data and coarser k-meshes, the spin–orbit part in its multicollinear form, which we trust less, differed from the projected form's by a median of 21%, and had the other sign for 6."}, "notes": ["These values belong to the calculated collinear order, which may well not be the real one, and another order would have others.", "With so heavy an element, second variation can be a third off a self-consistent result.", "An element's sites are numbered as they come in the structure.", "The remaining notes are on the crystal's structure and ground state.", "In our tests on five chlorides and bromides, the gap in r²SCAN with a U was up to 1.5 eV too narrow.", "r²SCAN+U+rVV10 can choose the wrong magnetic order, or give one to a crystal that really has none.", "With a U, an order of the d orbitals can distort a crystal far more than it really does."], "caution": "Some of these results are doubtful; see the notes after them.", "structure": {"cell": {"a": 6.426, "b": 11.11, "c": 6.842, "beta": 90.6}, "sites": [["Tl", "2a", 0, 0, 0], ["Mn", "2b", 0, 0.332, 0.5], ["V", "2b", 0, 0.667, 0.5], ["Cl", "4c", 0.1221, 0.5066, 0.7072], ["Cl", "4c", 0.1755, 0.8079, 0.7052], ["Cl", "4c", 0.1972, 0.1804, 0.7036]], "relaxed_in": "r²SCAN+U+rVV10 (U = 1.7 eV on Mn and 1 eV on V)", "starting_structure": "a calculated one from the Alexandria database"}, "values": {"anisotropy_constant_MJ_per_m3": 0.015, "anisotropy_energy_meV_per_magnetic_atom": 0.011, "easy_axis": "b", "hard_axis": "[1 0 0.15]", "direction_is_clear_of_the_known_error": false, "spin_magnetisation_T": 0.33, "orbital_moments_μB": {"spins along b": {"Mn": 0.004, "V": -0.034}, "spins along [−0.16 0 1]": {"Mn": 0.005, "V": -0.036}}}, "ground_state": {"method": "r²SCAN+U+rVV10", "program": "dft", "energy_above_hull_meV_per_atom": 28, "magnetic_order": "ferromagnetic", "kind_of_order_is_decided_in_this_method": false}, "notes_on_the_results": {"notes": ["These values may be far off, even in sign, since it is an insulator whose V has 2 of one spin's d orbitals, and none of the other's, over 80% full.", "Spin–orbit coupling is added to the collinear state by second variation. In r²SCAN the spin moments within atomic spheres are Mn 4.44, V 1.75, Cl3 0.03 μB. This calculation leaves out the U, so its moments and gap differ from the ground state's. The magnetic atoms are taken to be those of Mn and V. Without spin–orbit coupling, and on a rough k-mesh, the gap is about 0.8 eV.", "The easiest direction comes out as b. Spins along [−0.16 0 1] cost 0.0112 meV per magnetic atom more, and along [1 0 0.15], the hardest, 0.0664. The barrier between the first two is K = 0.0147 MJ/m³, to within about 0.0096 from the k-points and their smearing. K is too near its error, so which direction is easier isn't settled.", "In meV per magnetic atom, the energy along [−0.16 0 1] less that along b is made of −0.0116 from spin–orbit coupling in second variation and +0.0228 from the dipolar fields between the atoms (without a sample's shape). Half the change in each element's spin–orbit energy is Tl +0.0021, Mn −0.0049, V −0.0065, Cl −0.0023. That splits what two elements cause together equally between them, and would add up to the first part if second order were exact.", "Orbital moments are means over a site's atoms, projected on orthogonalised (Löwdin) atomic orbitals, in second variation, and positive where parallel to the atom's spin.", "The anisotropy field 2|K|/M would be 0.111 T and the hardness 0.41, but no field, magnetic hardness or energy product is given as a value, since K's sign isn't settled.", "The dipolar part is summed over the spin density of the run without spin–orbit coupling. It leaves out each atom's field on itself, taking an atom to be all the points that lie nearest to it. With touching spheres as the atoms, it would be +0.0219 meV per magnetic atom, in place of +0.0228.", "In its projected form, r²SCAN sees the spin density only along the direction that is being tested, so a tilt of the spins away from that direction has no exchange field. Symmetry lets the spins cant when they lie along some of these directions. The projected form leaves out the energy of that canting, which can exceed the whole anisotropy, and reverse its sign. Second variation in the multicollinear form, which includes canting but can also give an ion a false anisotropy, above all one of spin ½, would make the whole energy along [−0.16 0 1] less that along b +0.0133 meV per magnetic atom, in place of +0.0112.", "The finest k-mesh has 504 points, with a smearing of 0.05 eV. The directions are compared by their free energies at that smearing. The PAW data and the cutoff, of 528 eV, are the defaults of the DFT code.", "The anisotropy is for 0 K, and includes the dipolar energy. We haven't tested the orbital moments against measurements. The anisotropy belongs to the distorted crystal, and can be quite different in space group P312, with which the relaxation began.", "The remaining notes are on the crystal's structure and ground state.", "The crystal's relaxation began in space group P312 with 9 atoms in the primitive cell, and didn't keep that symmetry.", "The magnetic order is undecided, since the lowest states are too close to rank with confidence.", "The gap depends on the order: in r²SCAN+U+rVV10 and on the same k-points, another state, with opposed spins and no net moment, has a gap that is 0.20 eV wider."]}, "run_times": {"this_property": ["r²SCAN single point, 2 runs (9 atoms, spin-polarised): 27 s (36 k-points) and 31 s (63 k-points) on 4 vCPUs (Intel Xeon).", "NumPy and SciPy, dipolar sum over the spin density: 7 s on 4 vCPUs (Intel Xeon).", "r²SCAN single point with force-theorem magnetic anisotropy, continued from the converged state, 2 runs (9 atoms, 63 k-points, 504-point k-mesh for the non-self-consistent bands, spin-polarised): 3.7 to 4.7 min each on 4 vCPUs (Intel Xeon).", "Together these used 38 vCPU-minutes."]}}